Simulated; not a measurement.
{"formula": "HfSiO4", "space_group": "I4_1/a", "property": "Seebeck coefficient against doping and temperature", "of": {"carriers": "electrons"}, "method": {"name": "Boltzmann equation at a constant relaxation time, on HSE06's bands with spin–orbit coupling, as our own script fitted them to its levels and r²SCAN's", "program": "The DFT code and BoltzTraP2 26.3.1", "known_error": "In our only tests with gaps over 1 eV in r²SCAN, on three oxides and TiCoSb, whose gaps reach 2.2 eV, it fell short of all 14 measured coefficients, typically by a third."}, "notes": ["BoltzTraP2 interpolated the bands from 215 k-points that symmetry leaves distinct, and misses further points near the edges by about 1 meV.", "Each mass is that of one parabolic band with as many electrons and the same conductivity or Seebeck coefficient.", "The values without an axis are for grains of all orientations side by side.", "While one sign of carrier conducts, the coefficient depends on how the relaxation time changes with energy, and not on its length. The second set of values has scattering in proportion to the density of states, which in doped crystals missed measurements by more, nearly always falling short, and sometimes had the wrong sign.", "Doping only moves the Fermi level in the static crystal's bands, which is crude at 10²¹ per cm³. Phonon drag and polarons are left out, and whether the crystal can be so doped or so heated isn't calculated.", "The remaining notes are on the crystal's structure and ground state.", "The gap in r²SCAN is typically 20 to 30% too narrow, by our tests."], "caution": "Some of these results are doubtful; see the notes after them.", "values": {"net_doping_per_cm3": [1e+18, 1e+19, 1e+20, 1e+21], "seebeck_coefficient_microvolt_per_K": {"300 K": [-783, -584, -386, -186], "600 K": [-832, -633, -435, -236], "900 K": [-864, -665, -467, -268]}, "seebeck_coefficient_with_scattering_by_density_of_states_microvolt_per_K": {"300 K": [-768, -570, -372, -176], "600 K": [-826, -628, -430, -232], "900 K": [-874, -676, -477, -281]}, "seebeck_coefficient_by_axis_microvolt_per_K": {"a": {"300 K": [-780, -582, -383, -184], "600 K": [-825, -627, -428, -228], "900 K": [-855, -657, -458, -259]}, "c": {"300 K": [-800, -602, -404, -208], "600 K": [-872, -673, -475, -278], "900 K": [-903, -705, -507, -308]}}, "conductivity_over_relaxation_time_1e18_per_ohm_m_s": {"300 K": [0.0064, 0.064, 0.63, 6.0], "600 K": [0.0045, 0.045, 0.45, 4.2], "900 K": [0.0035, 0.035, 0.35, 3.3]}, "conductivity_over_relaxation_time_by_axis_1e18_per_ohm_m_s": {"a": {"300 K": [0.0085, 0.085, 0.84, 7.9], "600 K": [0.0058, 0.058, 0.57, 5.4], "900 K": [0.0043, 0.043, 0.43, 4.1]}, "c": {"300 K": [0.0022, 0.022, 0.22, 2.1], "600 K": [0.002, 0.02, 0.2, 1.9], "900 K": [0.0018, 0.018, 0.18, 1.8]}}, "fermi_level_above_the_conduction_band_bottom_eV": {"300 K": [-0.19, -0.13, -0.07, 0.0], "600 K": [-0.42, -0.3, -0.18, -0.05], "900 K": [-0.66, -0.48, -0.3, -0.12]}, "conductivity_mass_in_electron_masses": {"300 K": [4.4, 4.4, 4.4, 4.7], "600 K": [6.3, 6.3, 6.3, 6.6], "900 K": [8.1, 8.1, 8.1, 8.5]}, "seebeck_mass_in_electron_masses": {"300 K": [9.4, 9.4, 9.3, 8.5], "600 K": [6.9, 6.9, 6.8, 6.5], "900 K": [5.9, 5.9, 5.8, 5.7]}, "highest_power_factor_over_relaxation_time_1e10_W_per_m_K2_s": {"300 K": 21, "600 K": 24, "900 K": 24}, "doping_at_that_power_factor_per_cm3": {"300 K": 1e+21, "600 K": 1e+21, "900 K": 1e+21}, "seebeck_coefficient_at_that_power_factor_microvolt_per_K": {"300 K": -186, "600 K": -236, "900 K": -268}, "gap_of_these_bands_eV": 6.71}, "structure": {"origin_choice": 2, "cell": {"a": 4.72, "c": 10.461}, "sites": [["Hf", "4a", 0, 0.25, 0.125], ["Si", "4b", 0, 0.25, 0.625], ["O", "16f", 0.1577, 0.0103, 0.2975]], "relaxed_in": "r²SCAN", "starting_structure": "a calculated one from the Alexandria database"}, "ground_state": {"method": "r²SCAN", "program": "dft", "energy_above_hull_meV_per_atom": 71, "magnetic_order": "none"}, "notes_on_the_results": {"notes": ["The bands are r²SCAN's, corrected by a fit to HSE06's own levels at 42 k-points. Near the edges the fit misses a point that is left out of it by about 2 meV, on average.", "The bands have a gap of 6.71 eV, against a gap of 5.45 eV in r²SCAN with spin–orbit coupling.", "Within 0.3 eV of their bottom, the conduction bands have minima at a point near k = (0.31, 0.44, 0.68) (4 valleys). Here k is in the reciprocal axes of the conventional cell. Valleys with a barrier of under 15 meV between them count as one.", "The highest power factor is sought among the dopings of 10¹⁷ to 10²¹ per cm³ that give the coefficient the carriers' own sign, and leave the Fermi level within 0.5 eV of the gap. At 300, 600 and 900 K it is still rising at one of those limits.", "The remaining notes are on the crystal's structure and ground state.", "The crystal lies 71 meV per atom above another structure of this formula, a measured one (COD 9000852) in space group I4_1/amd."]}, "run_times": {"this_property": ["r²SCAN+SOC single point with band energies, 4 runs (12 atoms, 75 k-points): from 5 s (bands at 28 k-points) to 18 s (bands at 82 k-points) on 16 vCPUs, summing to 39 s.", "r²SCAN+SOC single point with band energies (12 atoms, 75 k-points, bands at 8 k-points): 23 s on 4 vCPUs (Intel Xeon).", "Gaussian-process model of a hybrid's correction to the bands, 3 runs: 2 s each on 4 vCPUs (AMD EPYC), summing to 6 s.", "HSE06+SOC single point with band energies, 2 runs (12 atoms, 32 k-points, light settings): 27 s (bands at 15 k-points) and 98 s (bands at 19 k-points) on 16 vCPUs.", "BoltzTraP2, band interpolation and Boltzmann transport (12 atoms, 10 bands, 215 irreducible k-points): 9 s on 4 vCPUs (AMD EPYC).", "BoltzTraP2, band interpolation and search for valleys (12 atoms, 10 bands, 215 irreducible k-points): 3 s on 4 vCPUs (AMD EPYC).", "Together these used 46 vCPU-minutes."]}}